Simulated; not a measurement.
{"formula": "Ca2Co17", "space_group": "R-3m", "property": "electric field gradients and quadrupole couplings", "method": {"name": "r²SCAN", "program": "dft", "known_error": "In our tests on 74 crystals, none a known magnet or with a U, 83 quadrupole couplings lay typically 10% from the measured ones, but small ones can be far off, and in four salts with nearly degenerate d orbitals Fe's Mössbauer splittings were mostly 1.6 to 3 times too large."}, "notes": ["The gradients are for atoms at rest. Vzz is the tensor's principal value of largest size. A coupling is the size of eQVzz/h, for the isotope's tabulated quadrupole moment Q (Stone, IAEA, INDC(NDS)-0833, 2021). A site's number counts its element's sites in the structure's order.", "The gradients are those of the magnetic state, whose order, uneven filling of the orbitals or slight distortion can give a site a gradient or an asymmetry that the structure's symmetry forbids. Where it makes a site's atoms differ, the largest is given. An NQR line leaves out the hyperfine field of that order, which would split it.", "The remaining notes are on the crystal's structure and ground state.", "r²SCAN puts the magnetic metals Cr, Fe and Co too low in energy beside many of their compounds, so one that has been made can seem unstable, most of all where that element is among its competing phases.", "r²SCAN can give a metal moments that are too large, or that the real one lacks, and can choose the wrong order."], "caution": "Some of these results are doubtful; see the notes after them.", "values": {"sites": {"Ca": {"Vzz_1e21_V_per_m2": 1.58, "asymmetry": 0.0, "isotope": "43Ca", "quadrupole_coupling_size_MHz": 1.56, "highest_NQR_line_MHz": 0.333}, "Co1": {"Vzz_1e21_V_per_m2": 7.59, "asymmetry": 0.0, "Vzz_axis": "along c (towards a neighbouring Co)", "isotope": "59Co", "quadrupole_coupling_size_MHz": 77.0, "highest_NQR_line_MHz": 16.5}, "Co2": {"Vzz_1e21_V_per_m2": 7.36, "asymmetry": 0.72, "Vzz_axis": "at 72° to its shortest bond (to Co)", "isotope": "59Co", "quadrupole_coupling_size_MHz": 74.7, "highest_NQR_line_MHz": 15.1}, "Co3": {"Vzz_1e21_V_per_m2": -2.69, "asymmetry": 0.73, "Vzz_axis": "at 26° to its shortest bond (to Co)", "isotope": "59Co", "quadrupole_coupling_size_MHz": 27.4, "highest_NQR_line_MHz": 5.53}, "Co4": {"Vzz_1e21_V_per_m2": -7.25, "asymmetry": 0.75, "Vzz_axis": "at right angles to c", "isotope": "59Co", "quadrupole_coupling_size_MHz": 73.6, "highest_NQR_line_MHz": 14.8}}}, "structure": {"cell": {"a": 8.305, "c": 12.12}, "sites": [["Ca", "6c", 0, 0, 0.3455], ["Co", "6c", 0, 0, 0.0949], ["Co", "9d", 0.5, 0, 0.5], ["Co", "18f", 0.288, 0, 0], ["Co", "18h", 0.1636, 0.8364, 0.1769]], "relaxed_in": "r²SCAN", "starting_structure": "a calculated one from the Alexandria database"}, "ground_state": {"method": "r²SCAN", "program": "dft", "energy_above_hull_meV_per_atom": 44, "magnetic_order": "ferromagnetic"}, "notes_on_the_results": {"notes": ["By Löwdin's projections, Co1's d orbitals hold 7.76 electrons, and dxy + dx²−y² − (dxz + dyz)/2 − dz² is +0.17, with z along the axis of Vzz; Co2's d orbitals hold 7.76 electrons, and dxy + dx²−y² − (dxz + dyz)/2 − dz² is +0.10, with z along the axis of Vzz; Co4's d orbitals hold 7.73 electrons, and dxy + dx²−y² − (dxz + dyz)/2 − dz² is −0.08, with z along the axis of Vzz. These counts move charge from anions to cations, so they compare only between sites with like neighbours, and to about 0.03 electron. A positive imbalance makes Vzz more positive, but uneven p orbitals, which aren't counted, often outweigh it.", "At Ca, a coarser mesh of k-points may change the gradient by up to a quarter, or by 0.04 × 10²¹ V/m² where it is small."]}, "run_times": {"this_property": ["r²SCAN single point with electric field gradients, 2 runs (19 atoms, spin-polarised): 2.6 min (400 k-points) and 3.8 min (864 k-points) on 16 vCPUs (Intel Xeon).", "r²SCAN single point (19 atoms, 400 k-points, spin-polarised): 2.4 min on 16 vCPUs (Intel Xeon).", "Together these used 2.3 vCPU-hours."]}}